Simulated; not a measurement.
{"formula": "V4AuSnC2", "space_group": "P-6m2", "property": "plasma frequency and Fermi velocity", "method": {"name": "r²SCAN", "program": "The DFT code and BoltzTraP2 26.3.1", "known_error": "In our tests on 28 metals, its plasma frequencies missed the measured ones by 13% in the median and were mostly too high, most of all in the magnets Fe and FeSn, at 1.7 and 2.6 times the measured."}, "notes": ["BoltzTraP2 interpolated the bands from 3146 irreducible k-points. The sums over the Fermi surface are at 300 K, without spin–orbit coupling, averaged over magnetic domains. The plasma frequency is Drude's, unscreened. All electrons are taken to have one mean free path λ, which isn't calculated. Correlations that make electrons heavier are left out.", "These are the figures of the magnetic order that is given, and can change much with that order."], "caution": "The crystal's structure or ground state is in some doubt; see the notes after the results.", "structure": {"cell": {"a": 3.016, "c": 13.083}, "sites": [["V", "2g", 0, 0, 0.3269], ["V", "2h", "1/3", "2/3", 0.1678], ["Au", "1a", 0, 0, 0], ["Sn", "1d", "1/3", "2/3", 0.5], ["C", "2i", "2/3", "1/3", 0.2459]], "relaxed_in": "r²SCAN", "starting_structure": "a calculated one from the Open Quantum Materials Database"}, "values": {"plasma_frequency_eV": 2.52, "rms_fermi_velocity_1e5_m_per_s": 2.28, "resistivity_times_mean_free_path_1e-16_ohm_m2": 19.4, "lowest_plasma_frequency_eV": 1.72, "highest_plasma_frequency_eV": 2.83, "resistivity_times_mean_free_path_along_best_axis_1e-16_ohm_m2": 15.4, "resistivity_times_mean_free_path_along_worst_axis_1e-16_ohm_m2": 39.4}, "ground_state": {"method": "r²SCAN", "program": "dft", "energy_above_hull_meV_per_atom": 65, "magnetic_order": "antiferromagnetic", "kind_of_order_is_decided_in_this_method": false}, "notes_on_the_results": {"notes": ["The plasma frequency is 2.83 eV in the ab plane and 1.72 along c, with a root mean square of 2.52. On their own k-mesh, these sums have 0.60 states per eV and atom at the Fermi level.", "The resistivity times λ is 15.4 × 10⁻¹⁶ Ω m² in the ab plane and 39.4 along c, with a harmonic mean of 19.4.", "The remaining notes are on the crystal's structure and ground state.", "The magnetic order is undecided, since the lowest states are too close to rank with confidence. DFT often gives a metal weak moments that the real one lacks, so this one's may not be real."]}, "run_times": {"this_property": ["r²SCAN single point with band energies, 15 runs (16 atoms, 512 k-points, spin-polarised): from 44 s (bands at 80 k-points) to 1.9 min (bands at 525 k-points) on 16 vCPUs (AMD EPYC), summing to 22 min.", "BoltzTraP2, band interpolation and Boltzmann transport, 5 runs (16 atoms, 18 bands): from 6 s (80 irreducible k-points) to 94 s (3,146 irreducible k-points) on 4 vCPUs (AMD EPYC), summing to 2.2 min.", "Together these used 6.1 vCPU-hours."]}}